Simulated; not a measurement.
{"formula": "Cu4In3AlSe8", "space_group": "P1", "property": "surface energy and band edges", "of": {"face": "(0 1 -5)", "terminations": ["2 Se, with Cu4In3AlSe6 at 0.16 Å beneath it as cut", "Cu4In3AlSe6, with 2 Se at 0.16 Å beneath it as cut"]}, "method": {"name": "r²SCAN on a slab", "program": "dft", "known_error": "In our r²SCAN tests on ten faces, ionisation energies were 0.8 eV too low on average and up to 1.7 (MgO and ZnO), and seven faces' affinities 0.4 eV off on average and up to 1.2; the surface energy is untested."}, "notes": ["The cut breaks 4.3 Cu–Se (2.41 to 2.43 Å), 3.2 In–Se (2.61 to 2.62 Å) and 1.1 Al–Se (2.42 Å) bonds per nm², for the two new faces together.", "The slab's two sides differ, so its energy and stress are their means, and any pair of numbers is in the order of the terminations.", "The slab is bare and stoichiometric. A learned potential (PET-OMat) chose its cut and starting positions, from which r²SCAN relaxed it, with its middle held. A reconstruction may have been missed.", "The remaining notes are on the crystal's structure and ground state.", "r²SCAN puts Cu's and Ag's filled d levels too high, so such a compound's gap is typically 0.6 to 1.1 eV too narrow, and can close."], "caution": "Some of these results are doubtful; see the notes after them.", "values": {"mean_surface_energy_J_per_m2": 0.47, "ionisation_energy_eV": [5.09, 5.07], "electron_affinity_eV": [4.77, 4.75], "mean_tensile_surface_stress_averaged_over_directions_N_per_m": 0.4, "outer_atoms_move_out_from_slab_middle_A": [{"Se": {"least": 0.03, "greatest": 0.16}}, {"Cu": -0.55, "In": {"least": -0.64, "greatest": -0.52}, "Se": {"least": -0.04, "greatest": 0.31}, "Al": -0.77}]}, "structure": {"cell": {"a": 5.749, "b": 7.049, "c": 10.761, "alpha": 90.12, "beta": 74.51, "gamma": 65.94}, "sites": [["Cu", "1a", 0, 0, 0], ["Cu", "1a", 0.1216, 0.1317, 0.6359], ["Cu", "1a", 0.4911, 0.5154, 0.5113], ["Cu", "1a", 0.6203, 0.6337, 0.1257], ["In", "1a", 0.2436, 0.2579, 0.2559], ["In", "1a", 0.3764, 0.3822, 0.8757], ["In", "1a", 0.8658, 0.8826, 0.3855], ["Al", "1a", 0.7485, 0.7571, 0.7556], ["Se", "1a", 0.0646, 0.8212, 0.5824], ["Se", "1a", 0.192, 0.929, 0.1792], ["Se", "1a", 0.3131, 0.0494, 0.815], ["Se", "1a", 0.4141, 0.2142, 0.461], ["Se", "1a", 0.5906, 0.3169, 0.0656], ["Se", "1a", 0.7085, 0.4501, 0.6821], ["Se", "1a", 0.7719, 0.5723, 0.317], ["Se", "1a", 0.912, 0.7076, 0.9435]], "relaxed_in": "r²SCAN", "starting_structure": "a calculated one from the Materials Project", "slab": {"atoms": 144, "thickness_A": 18.3, "surface_cell": {"a": 5.75, "b": 32.54, "gamma": 90.0}}}, "ground_state": {"method": "r²SCAN", "program": "dft", "energy_above_hull_meV_per_atom": 3, "magnetic_order": "none"}, "notes_on_the_results": {"notes": ["Relaxing moves In atoms by up to 1.0 Å, so the values are of a face that has rearranged, and may no longer end as it was cut.", "HSE06 wasn't run on this slab, and so gives no band edges, but it gives the crystal a gap of 1.08 eV."]}, "run_times": {"this_property": ["The learned potential PET-OMat, first guess at the structure, which DFT may not use (16 atoms): 7 s on 4 vCPUs (AMD EPYC).", "The learned potential PET-OMat, screening and relaxations of candidate slabs, 5 runs (at most 128 atoms): from 89 s (1 face) to 7.9 min (20 faces) on 16 vCPUs (AMD EPYC), summing to 14 min.", "r²SCAN single point, 27 runs: from 21 s (16 atoms, 80 k-points) to 15 min (144 atoms, 20 k-points, cell with vacuum) on 16 vCPUs (AMD EPYC), summing to 98 min.", "r²SCAN single point, 4 runs (16 atoms, cell with vacuum): from 28 s (9 k-points) to 49 s (20 k-points) on 4 vCPUs (AMD EPYC), summing to 2.6 min.", "r²SCAN relaxation in a fixed cell, 6 runs (cell with vacuum): from 17 s (16 atoms, 16 k-points, 5 steps) to 5.5 min (144 atoms, 4 k-points, 7 steps) on 16 vCPUs (AMD EPYC), summing to 11 min.", "r²SCAN single point with band energies, 4 runs: from 16 s (16 atoms, 60 k-points, bands at 1 k-point) to 11 min (144 atoms, 5 k-points, bands at 14 k-points, cell with vacuum) on 16 vCPUs (AMD EPYC), summing to 14 min.", "r²SCAN single point with band energies (16 atoms, 48 k-points, bands at 1 k-point): 43 s on 4 vCPUs (AMD EPYC).", "HSE06 single point (16 atoms, 48 k-points): 54 s on 32 vCPUs (AMD EPYC).", "HSE06 single point, 2 runs (16 atoms, 9 k-points, cell with vacuum): 35 to 38 s each on 16 vCPUs (AMD EPYC).", "Together these used 37 vCPU-hours.", "These runs were for 8 cuts of its faces together."]}}